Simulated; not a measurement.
{"formula": "SrY2Se4", "space_group": "Cmcm", "property": "orbital make-up of the electronic states", "method": {"name": "r²SCAN+rVV10, with Löwdin's projections of the states", "program": "our DFT code", "known_error": "In our tests on 61 crystals, our DFT code and VASP agreed within 0.05 eV on a centre and 1 point on a share nine times in ten, but another choice of orbitals often changes a share by 10 to 60% of itself, and typically moves a centre by 0.1 eV, or by 0.3 for an early metal's d and 0.7 for a metal's p."}, "notes": ["Our DFT code projects the states on free atoms' orbitals, made orthogonal by Löwdin's method, and our own script averages over energy, so counts and shares are approximate.", "A shell's centre is the mean energy of the middle 80% of its filled states, over all its element's atoms, and its marks are the means around their 10% and 90% points. Its count includes its share of the bonds, so a formally empty shell has one too.", "Energies are from the valence-band top, and states are counted down to −17 eV. A shell may have gaps between its marks, so its centre is a mean and needn't be a level. Weight in a distant band can pull a mark far out, and the centre too.", "The shares of the highest filled and the lowest empty state are means over any states that are degenerate with them. Those within 0.3 eV can differ, since a flatter band nearby can outweigh that state.", "The rest of the states lies in shells that aren't named, such as most elements' outer s, or in no orbital, as between the atoms. Most metals' empty p shells aren't projected on, so their neighbours' counts and shares take in part of that weight.", "The empty d shell of Sr is projected on for the shares, and not for the counts.", "The d shells of Sr and Y are wide enough to take in part of the neighbours' states, so their weight in the filled states can be too high.", "These states are calculated without spin–orbit coupling, which would split Se 4p.", "The remaining notes are on the crystal's structure and ground state.", "The gap in r²SCAN+rVV10 is typically 20 to 30% too narrow, by our tests."], "caution": "The crystal's structure or ground state is in some doubt; see the notes after the results.", "structure": {"cell": {"a": 4.111, "b": 13.48, "c": 13.97}, "sites": [["Sr", "4c", 0, 0.1124, 0.25], ["Y", "8f", 0, 0.3655, 0.0687], ["Se", "4a", 0, 0, 0], ["Se", "4c", 0, 0.4478, 0.25], ["Se", "8f", 0, 0.2712, 0.616]], "relaxed_in": "r²SCAN+rVV10", "starting_structure": "a calculated one from the Alexandria database"}, "values": {"filled_shells": {"Y 4d": {"electrons_per_atom": 1.8, "centre_eV": null, "lower_mark_eV": null, "upper_mark_eV": -1.2}, "Se 4p": {"electrons_per_atom": 4.9, "centre_eV": -1.91, "lower_mark_eV": -3.2, "upper_mark_eV": -0.7}}, "shares_within_0.3_eV_of_the_valence_band_top_percent": {"Se 4p": 92, "Y 4d": 4, "Sr 4d": 2, "the rest": 2}, "shares_within_0.3_eV_of_the_conduction_band_bottom_percent": {"Y 4d": 78, "Sr 4d": 9, "Se 4p": 8, "the rest": 5}, "shares_of_the_highest_filled_state_percent": {"Se 4p": 96, "Sr 4d": 1, "Y 4d": 1, "the rest": 2}, "shares_of_the_lowest_empty_state_percent": {"Y 4d": 78, "Sr 4d": 12, "Se 4p": 6, "the rest": 4}}, "ground_state": {"method": "r²SCAN+rVV10", "program": "our DFT code", "energy_above_hull_meV_per_atom": 13, "magnetic_order": "none"}, "notes_on_the_results": {"notes": ["Part of Y 4d lies far down, among the s bands, which pull its lower mark down to −10.9 eV, and can pull its centre too, which comes out at −3.03 eV, so neither is given as a value.", "The remaining notes are on the crystal's structure and ground state.", "The crystal lies 13 meV per atom above another structure of this formula, one from the Materials Project in space group Pnma."]}, "run_times": {"this_property": ["Our DFT code, r²SCAN+rVV10 single point with density of states, 2 runs (14 atoms, 147 k-points, 784-point k-mesh for the density of states): 56 to 63 s each on 16 vCPUs (AMD EPYC).", "Of these, the runs added for the analysis of the shells (methods run: r²SCAN+rVV10) used 17 vCPU-minutes.", "Of these, the runs added for the analysis of the band edges (methods run: r²SCAN+rVV10) used 15 vCPU-minutes.", "A calculation may also rest on runs that weren't added for it."]}}